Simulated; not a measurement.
{"formula": "Sc2SbSe", "space_group": "Pmmn", "property": "optical response and colour of a metal", "method": {"name": "r²SCAN", "program": "dft", "known_error": "In our tests on 21 metals, its reflectance near 633 nm missed the measured one by 4 percentage points in the median, but by 19 to 28 in copper, TiN and AuAl₂, and in an earlier test by 38 in VN."}, "notes": ["The spectrum is that of independent particles, without local fields or spin–orbit coupling. The free electrons' damping isn't calculated, but taken as 0.1 eV. The transitions between bands are smeared by 0.1 eV, and their lifetimes, which would smooth peaks and dips, are left out.", "A reflectance is a flat surface's at normal incidence, and the colour is that of its mirror reflection in daylight. They and ε are means over polarisations. The film is free-standing and has that mean ε, and the sunlight is AM1.5G. The sphere is far smaller than the wavelength, and a value for a range is a mean over photon energy.", "The lowest plasmon is taken as the first energy at which ε₁ rises through zero with an ε₂ under 2, or under 5 if that zero is sharp. The strongest peak of energy loss can lie far higher. Over 8 eV ε₁ often grazes zero, so the plasmon can be many eV wide, and another zero could have counted. Its energy hasn't been tested against measurement."], "caution": "The crystal's structure or ground state is in some doubt; see the notes after the results.", "structure": {"origin_choice": 2, "cell": {"a": 4.016, "b": 6.66, "c": 6.992}, "sites": [["Sc", "4e", 0.25, 0.0021, 0.2383], ["Sb", "2a", 0.25, 0.25, 0.5827], ["Se", "2b", 0.25, 0.75, 0.9197]], "relaxed_in": "r²SCAN", "starting_structure": "a calculated one from the Open Quantum Materials Database"}, "values": {"unscreened_plasma_energy_of_free_electrons_eV": 3.29, "least_unscreened_plasma_energy_over_polarisations_eV": 2.82, "polarisation_of_plasmon_and_onset": "along b", "lowest_plasmon_eV": 17.2, "interband_onset_eV": null, "reflectance_percent": {"450 nm": 38, "550 nm": 36, "633 nm": 35, "650 nm": 35}, "permittivity_at_633_nm": {"ε1": 6.6, "ε2": 9.2}, "interband_ε2": {"0.5 eV": 2.7, "0.75 eV": 9.0, "1 eV": 9.2, "1.25 eV": 8.3, "1.5 eV": 8.9, "2 eV": 9.0, "3 eV": 8.3, "5 eV": 8.8}, "colour_CIELAB": {"L*": 67, "a*": -1, "b*": -2, "C*": 2}, "sunlight_absorbed_by_an_opaque_piece_percent": 62, "daylight_through_a_10_nm_film_percent": 40, "width_of_hyperbolic_range_eV": 0.0, "absorption_of_a_small_sphere_in_water_um2_per_um3": {"400 to 700 nm": 15, "700 to 1350 nm": 7.9}, "mean_interband_ε2_from_800_to_2500_nm": 8.2}, "ground_state": {"method": "r²SCAN", "program": "dft", "energy_above_hull_meV_per_atom": 33, "magnetic_order": "none"}, "notes_on_the_results": {"notes": ["The free electrons' plasma energy is 3.29 eV (2.8 along a, 3.9 along b and 3.0 along c). The plasmon is given for light polarised along b, where the crystal conducts best. That polarisation's ε₁ first rises through zero at 0.95 eV, but with an ε₂ of 6.5 that is too damped to count as a plasmon. The lowest zero that is sharp, or has little loss, is the plasmon at 17.20 eV.", "Up to 8 eV, the mean ε₂ of the transitions between bands has local peaks of 9.5 at 0.9 eV, 11 at 2.6 eV and 9.8 at 5.2 eV. For light polarised along b, the ε₂ of the transitions between bands is already over 1 at 0.3 eV, the lowest energy that is looked at, so no onset is given. A clear window, in which it stays under 1 just above the plasmon, is looked for only where the plasmon lies under 5 eV.", "Between 0.5 and 5 eV, a small sphere of it in water absorbs with its most prominent peak at 4.12 eV, where its cross-section for each volume is 35 μm² per μm³ and ε is 2.0 + 7.2i for the polarisation that absorbs most. The sphere's plasmon needs ε₁ near −3.5 and a small ε₂.", "From 5.25 eV to 6.04 eV, ε₁ is negative for one polarisation and positive for another, and that is the widest of several such stretches. But to count as hyperbolic it has to be larger in size than ε₂ in both, and no such range is 0.05 eV wide. Within that stretch it comes nearest at 5.96 eV, where ε is −1.1 + 7.4i along a, −0.93 + 7.4i along b and 0.58 + 8.1i along c.", "The remaining notes are on the crystal's structure and ground state.", "The crystal lies 33 meV per atom above another structure of this formula, one built by analogy with a form of Sc₂SbS, in space group Pnma."]}, "run_times": {"this_property": ["r²SCAN single point with independent-particle optics (8 atoms, 320 k-points, 73 empty bands): 3.9 min on one H100 GPU."]}}